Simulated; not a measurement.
{"formula": "IrS2", "space_group": "Pnma", "property": "relaxed structure and ground state", "method": {"name": "PBEsol", "program": "VASP 6.6.1", "in_general": "The crystal is relaxed with density functional theory in VASP, a plane-wave PAW code, using PBEsol, a GGA functional, with spin. DFT starts from a learned potential's guess (PET-MAD or PET-OMat) where that lies near the starting structure, and from the starting structure too where the guess goes far. A few collinear magnetic orders are tried wherever a moment survives, and the relaxation keeps the starting symmetry unless such an order lowers it. All this is at 0 K, for perfectly ordered crystals, without zero-point energy, spin–orbit coupling, a Hubbard U or long-range dispersion forces. VASP gives the energies, forces and stresses, and our own optimiser moves the atoms and the cell, with the stress corrected for the finite cutoff."}, "values": {"volume_Å3_per_atom": 16.46, "density_g_per_cm3": 8.62, "formation_energy_eV_per_atom": -0.501, "band_gap_eV": 0.51, "least_direct_gap_eV": 0.63, "magnetic_order": "none"}, "structure": {"cell": {"a": 19.721, "b": 3.575, "c": 5.603}, "sites": [["Ir", "4c", 0.0777, 0.25, 0.0739], ["Ir", "4c", 0.304, 0.25, 0.0623], ["S", "4c", 0.123, 0.25, 0.4567], ["S", "4c", 0.263, 0.25, 0.6815], ["S", "4c", 0.3591, 0.25, 0.4386], ["S", "4c", 0.4913, 0.25, 0.7242]], "relaxed_in": "PBEsol", "starting_structure": "a measured one from the Crystallography Open Database", "before_relaxation": {"space_group": "Pnma", "cell": {"a": 19.791, "b": 3.567, "c": 5.624}, "sites": [["Ir", "4c", 0.0769, 0.25, 0.076], ["Ir", "4c", 0.3038, 0.25, 0.0599], ["S", "4c", 0.1247, 0.25, 0.4531], ["S", "4c", 0.2631, 0.25, 0.672], ["S", "4c", 0.3585, 0.25, 0.4388], ["S", "4c", 0.4908, 0.25, 0.727]]}}, "measured": ["Measured at an unlisted temperature: a = 19.791 Å, b = 3.567 Å and c = 5.624 Å (Jobic et al., Journal of Solid State Chemistry 89, 315, 1990; COD 1538595). The relaxed volume is 0.5% smaller. In the measured cell, the relaxed fractional coordinates put every atom within 0.06 Å of its measured place."], "notes_on_the_results": {"notes": ["Relaxed IrS₂: space group Pnma, 24 atoms in the primitive cell, 16.46 Å³ per atom, 8.62 g/cm³", "Neighbours: Ir1 has 6 S at 2.31 to 2.40 Å [IrS₆ octahedron, angles 81 to 102°]. Ir2 has 6 S (1 at 2.28, 2 at 2.32 and 3 at 2.37 Å) [IrS₆ octahedron, angles 81 to 101°]. S1 has 3 Ir (1 at 2.32 and 2 at 2.37 Å). S2 has 3 Ir (1 at 2.28 and 2 at 2.32 Å) and 1 S at 2.33 Å. S3 has 3 Ir (2 at 2.31 and 1 at 2.37 Å) and 1 S at 2.33 Å. S4 has 3 Ir (1 at 2.39 and 2 at 2.40 Å). The shortest Ir–Ir distance is 3.58 Å.", "Formation energy: −0.501 eV per atom, from fcc Ir (space group Fm-3m) and orthorhombic S₈ (space group Fddd).", "Magnetism: no moments survive from a start with parallel spins.", "Band gap (PBEsol): 0.51 eV, indirect, from a point near k = (0.08, 0.15, 0.15) to a point near k = (0, 0, 0.14). At their nearest, the two edges' k-points lie 0.27 Å⁻¹ apart. The least direct gap is 0.63 eV, at a point near k = (0, 0, 0.11). Here k is in the reciprocal axes of the conventional cell."]}, "run_times": {"this_calculation": ["VASP, PBEsol single point, 3 runs (24 atoms): from 77 s (18 k-points, spin-polarised, light settings) to 2.4 min (96 k-points) on 32 vCPUs, summing to 5.6 min.", "The learned potential PET-OMat, finite-difference Hessian to precondition DFT's relaxation (24 atoms): 9 s on 4 vCPUs (AMD EPYC).", "VASP, PBEsol relaxation (24 atoms, 24 k-points, 4 steps): 4.2 min on 32 vCPUs (Intel Xeon).", "VASP, PBEsol single point with band energies (24 atoms, 48 k-points, bands at 121 k-points): 6.2 min on 32 vCPUs (Intel Xeon).", "Together these used 8.5 vCPU-hours."]}}